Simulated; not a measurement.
{"title": "On amorphous HfF₄, one Hf atom takes 3 H in exchange for the surface's halide", "sort": "ligand exchange", "process": "A model of a step in thermal atomic layer etching. Materials and reagents are varied systematically, so this pair needn't be a known or workable etch.", "surface": "amorphous HfF₄. The reacting atom is one of the top Hf atoms, chosen for its low coordination. It starts with 6 F as neighbours, of which 2 F are terminal.", "notation": "Each energy is that of its equation's right side less the left, so it's negative where energy is released. What isn't in square brackets is a gas.", "series": [{"series": "On fluorides and fluorinated surfaces, a metal atom takes 3 H in exchange for the surface's halide", "what_changes": "the surface", "here": "amorphous HfF₄"}, {"series": "On surfaces of HfF₄, a metal atom takes 3 H in exchange for the surface's halide", "what_changes": "the face or the site", "here": "amorphous HfF₄"}, {"series": "On amorphous HfF₄, one Hf atom takes 3 of an anionic ligand in exchange for the surface's halide", "what_changes": "the ligand", "here": "H"}, {"series": "On amorphous HfF₄, one Hf atom takes one H after another", "what_changes": "their number", "here": 3}], "method": {"slab": "The slab is the lowest of 16 melts that were quenched within about 25 ps by the learned potential PET-MAD with D3(BJ). Both its sides were relaxed in r²SCAN+rVV10 before its lowest atoms were held. For this record DFT relaxed all but the 41 held atoms of the slab's 105 (Hf₂₁F₈₄), in a periodic cell of 11.80 by 11.80 Å at 90° (1.39 nm²) that is 30 Å high.", "dft": "Plane-wave PAW DFT in our DFT code, with a cutoff of 570 eV (around which the plane waves fade out), the Γ point alone, Gaussian smearing of 0.02 eV and a dipole correction. Each gas is one molecule in a box, at the same cutoff. Structures were converged on r²SCAN+rVV10's own forces, to 0.03 eV/Å unless a doubt says otherwise, by our optimiser, in which a learned potential only chooses the next point. Each energy is then a single point with a search for lower electronic states, magnetic ones included. The values in HSE06-D3(BJ), rev-vdW-DF2, RPBE and ωB97M-V are such single points on r²SCAN+rVV10's structures, and not those methods' own minima or saddles. RPBE has no dispersion term, so can put a state that dispersion binds, as it does a large adsorbed molecule, far too high.", "search": "Each changed surface was searched with the potential PET-MAD-S 1.6, learned from r²SCAN without spin, with D3(BJ) added, in 432 to 624 relaxations from random starts, short hot dynamics, ligands placed anew and hops of anions. Only forms in which every ligand is whole and bonded to the reacting atom, and no other metal atom has moved by over 1.6 Å, were counted. Those counts include a deeper search, from new starts and with more moves of anions, for the surface with 2 H on its Hf atom and 2 F fewer, the surface with 3 H on its Hf atom and 3 F fewer and the surface without its Hf atom and 4 F. Molecules' shapes and spins were searched with the learned potential OrbMol-v2. DFT relaxed the lowest one or few of each, and its own lowest is given. A lower form may exist."}, "known_errors": ["This sort missed our check against the temperatures at which chlorosilanes and TiCl₄ begin to etch fluoride powders, which tests only an order. Over 17 cases, the energy of an atom's whole removal from one flat face in r²SCAN+rVV10 put 28 of 38 like pairs (74%) in the measured order, where the mark was 75% and chance gives 50%. Those cases rest on seven slabs, and no other ligand or sort of surface was tested.", "A search with twice the effort and another seed led DFT to a form of one of the changed surfaces over 0.1 eV lower in 11 of 46 repeated cases (by up to 1.33 eV). Those repeats were made without any deeper search. On halides, slabs with 1.5 to 2.1 times the atoms changed 12 cases' energies by 0.076 eV on average (2.1% of their mean size), and by at most 0.22. VASP, on the same structures and where it found the same total moments, changed 26 cases' energies by 0.035 eV on average (1.3% of their mean size), and by at most 0.18. A finer k-mesh changed 24 cases' energies by 0.007 eV on average (0.2% of their mean size), and by at most 0.08.", "With two or more ligands on the atom, one search alone can miss a far lower form. ", "Molecules and crystals passed our check of the changes between like cases, against measured or tabulated enthalpies, which include the vibrations that these energies lack. r²SCAN+rVV10's mean errors, with their shares of the enthalpies' mean size, were 0.17 eV (5%) for 19 sublimations of halides, 0.10 eV (9%) for 13 gaseous dimers and adducts, 0.31 eV (33%) for 9 gas reactions that each exchange two to four F for Cl (half of it from InF₃ alone) and 0.33 eV (35%) for 4 reactions that form gaseous acetylacetonates. In the first two groups its values mostly lie above the enthalpies. On r²SCAN+rVV10's structures the four shares were 4, 8, 50 and 52% in HSE06-D3(BJ); 11, 10, 39 and 46% in rev-vdW-DF2; 43, 42, 41 and 53% in RPBE; 4, 5, 35 and 24% in ωB97M-V.", "Energies are electronic ones, extrapolated to no smearing, with no zero-point, thermal or entropy terms and no spin–orbit coupling. They hold for this slab and coverage, and the slab's size wasn't varied for this case.", "These are differences between minima. No barrier was calculated, nor any decomposition of the ligands, and each gas is the one written molecule, though some would condense or form larger ones."], "doubts": ["An amorphous surface has many unlike sites, and this is one site of one small model.", "Some of these results are doubtful; see the notes after them."], "values": [{"quantity": "energy to take up the last ligand from its acid", "definition": "[the surface with 2 H on its Hf atom and 2 F fewer] + H₂ → [the surface with 3 H on its Hf atom and 3 F fewer] + HF", "eV": {"r²SCAN+rVV10": 2.08, "HSE06-D3(BJ)": 1.67, "rev-vdW-DF2": 1.86, "RPBE": 1.44, "ωB97M-V": 1.93}, "agreement": "The 4 methods with dispersion agree on the sign, and span 0.41 eV, or 20% of r²SCAN+rVV10's value. RPBE, without dispersion, has the same sign as r²SCAN+rVV10."}, {"quantity": "energy for the atom to leave with its ligands", "definition": "[the surface with 3 H on its Hf atom and 3 F fewer] → [the surface without its Hf atom and 4 F] + HfH₃F", "eV": {"r²SCAN+rVV10": 3.63, "HSE06-D3(BJ)": 3.75, "rev-vdW-DF2": 3.28, "RPBE": 2.36, "ωB97M-V": 3.56}, "agreement": "The 4 methods with dispersion agree on the sign, and span 0.47 eV, or 13% of r²SCAN+rVV10's value. RPBE, without dispersion, has the same sign as r²SCAN+rVV10."}, {"quantity": "energy for the atom to leave as its plain halide", "definition": "[the starting surface] → [the surface without its Hf atom and 4 F] + HfF₄", "eV": {"r²SCAN+rVV10": 3.0, "HSE06-D3(BJ)": 2.72, "rev-vdW-DF2": 2.23, "ωB97M-V": 3.05}}, {"quantity": "energy of the whole removal from this site", "definition": "[the starting surface] + 3 H₂ → [the surface without its Hf atom and 4 F] + HfH₃F + 3 HF", "eV": {"r²SCAN+rVV10": 9.99, "HSE06-D3(BJ)": 9.11, "rev-vdW-DF2": 9.05, "RPBE": 7.19, "ωB97M-V": 9.59}, "agreement": "The 4 methods with dispersion agree on the sign, and span 0.94 eV, or 9% of r²SCAN+rVV10's value. RPBE, without dispersion, has the same sign as r²SCAN+rVV10."}, {"quantity": "energy to take up the last ligand from another reagent", "definition": "[the surface with 2 H on its Hf atom and 2 F fewer] + SiH₄ → [the surface with 3 H on its Hf atom and 3 F fewer] + SiH₃F", "eV": {"r²SCAN+rVV10": 0.93, "HSE06-D3(BJ)": 0.67, "rev-vdW-DF2": 0.76, "RPBE": 0.47, "ωB97M-V": 0.83}, "agreement": "The 4 methods with dispersion agree on the sign, and span 0.26 eV, or 28% of r²SCAN+rVV10's value. RPBE, without dispersion, has the same sign as r²SCAN+rVV10."}, {"quantity": "energy of the whole removal from this site by that reagent", "definition": "[the starting surface] + 3 SiH₄ → [the surface without its Hf atom and 4 F] + HfH₃F + 3 SiH₃F", "eV": {"r²SCAN+rVV10": 6.52, "HSE06-D3(BJ)": 6.12, "rev-vdW-DF2": 5.75, "RPBE": 4.28, "ωB97M-V": 6.28}, "agreement": "The 4 methods with dispersion agree on the sign, and span 0.77 eV, or 12% of r²SCAN+rVV10's value. RPBE, without dispersion, has the same sign as r²SCAN+rVV10."}], "notes": ["In the search for the surface with 2 H on its Hf atom and 2 F fewer, the learned potential met a form 2.34 eV below its own lowest, in which a ligand broke up or bonded to another atom than a metal's, and which DFT didn't calculate. That potential is unreliable where electrons pass to such a metal: it put a hydride on ZrF₄ 2.2 eV lower with its H moved to an F, which in r²SCAN+rVV10 is 2.7 eV higher.", "With 2 H, a form with a ligand on a neighbouring atom may lie lower.", "With 2 H, 1 H lies under the surface, and no way there was calculated. So that state's energy isn't that of binding on top.", "In the search for the surface with 3 H on its Hf atom and 3 F fewer, the learned potential met a form 2.08 eV below its own lowest, in which a ligand broke up or bonded to another atom than a metal's, and which DFT didn't calculate. That potential is unreliable where electrons pass to such a metal: it put a hydride on ZrF₄ 2.2 eV lower with its H moved to an F, which in r²SCAN+rVV10 is 2.7 eV higher.", "With 3 H, a form with a ligand on a neighbouring atom may lie lower.", "With 3 H, 2 H lie under the surface, and no way there was calculated. So that state's energy isn't that of binding on top.", "With 3 H, 1 of the surface's own F has gone to a new site, and that state's energy includes this, on which the methods can differ much."], "states": {"about": "All of these are r²SCAN+rVV10's, unless a key names another method. An atom's number is its place in the cell, and a bonded neighbour is any atom within about 1.3 times the sum of the covalent radii. A slab's gap and edges are those of the whole thin slab at its k-points, surface states and underside included, so they aren't the material's own. Where a molecule has no bound empty level, its LUMO is a state of its box. The dipole is the whole cell's, and is positive where its positive end is on top. Numbers differ from state to state. Positions are those of the reacting atom, its ligands and their bonded neighbours, or of the atoms around a vacancy, with the vacuum along +z.", "each": [{"state": "the starting surface", "formula": "Hf₂₁F₈₄", "bonded_neighbours_Å": {"Hf101": "F58 1.88, F29 1.88, F81 2.06, F43 2.08, F40 2.08, F64 2.14"}, "bonds_that_tie_it_to_the_surface_Å": {"Hf101": [2.06, 2.08, 2.08, 2.14]}, "bader_charges_e": {"Hf101": 2.89}, "gap_eV": {"r²SCAN+rVV10": 6.51, "HSE06-D3(BJ)": 8.09}, "band_edges_from_the_vacuum_eV": {"r²SCAN+rVV10": {"highest_filled": -10.42, "lowest_empty": -3.9}, "HSE06-D3(BJ)": {"highest_filled": -11.54, "lowest_empty": -3.45}}, "dipole_e_Å": 0.31, "positions_Å": "F29 11.54 6.23 16.30; F40 10.16 8.56 15.70; F43 10.86 7.35 13.63; F58 8.60 5.91 16.45; F64 8.46 6.97 13.86; F81 10.44 4.86 14.20; Hf101 9.96 6.53 15.32"}, {"state": "the surface with 2 H on its Hf atom and 2 F fewer", "formula": "Hf₂₁H₂F₈₂", "other_starts_relaxed_by_dft_lie_higher_by_eV": [0.04, 0.04, 0.4, 0.44, 0.44, 0.58], "bonded_neighbours_Å": {"Hf99": "F42 1.88, F57 1.89, F39 2.07, F63 2.12, H104 1.93, H105 1.94"}, "bonds_that_tie_it_to_the_surface_Å": {"Hf99": [2.07, 2.12]}, "ligands'_bonds_to_metal_atoms_Å": ["H: H104–Hf95 1.91, H104–Hf99 1.93", "H: H105–Hf87 1.97, H105–Hf99 1.94"], "rise_from_its_starting_place_Å": -0.21, "bader_charges_e": {"Hf99": 2.72, "H104": -0.56, "H105": -0.56, "sum over the ligands": -1.13}, "gap_eV": {"r²SCAN+rVV10": 5.33, "HSE06-D3(BJ)": 6.51}, "dipole_e_Å": 0.41}, {"state": "the surface with 3 H on its Hf atom and 3 F fewer", "formula": "Hf₂₁H₃F₈₁", "other_starts_relaxed_by_dft_lie_higher_by_eV": [0.09, 0.28, 0.36, 0.46, 0.55, 0.57], "bonded_neighbours_Å": {"Hf98": "H105 1.84, H104 1.93, H103 1.95, F35 1.90, F42 2.09, F78 2.16, F39 2.22"}, "bonds_that_tie_it_to_the_surface_Å": {"Hf98": [2.09, 2.16, 2.22]}, "ligands'_bonds_to_metal_atoms_Å": ["H: H103–Hf92 1.94, H103–Hf98 1.95", "H: H104–Hf92 2.04, H104–Hf98 1.93", "H: H105–Hf92 1.90, H105–Hf98 1.84"], "rise_from_its_starting_place_Å": -0.49, "bader_charges_e": {"Hf98": 2.61, "H103": -0.51, "H104": -0.51, "H105": -0.48, "sum over the ligands": -1.51}, "gap_eV": {"r²SCAN+rVV10": 4.37, "HSE06-D3(BJ)": 5.44}, "band_edges_from_the_vacuum_eV": {"r²SCAN+rVV10": {"highest_filled": -8.27, "lowest_empty": -3.9}, "HSE06-D3(BJ)": {"highest_filled": -8.91, "lowest_empty": -3.47}}, "dipole_e_Å": 0.35, "positions_Å": "F35 9.05 6.18 16.66; F39 10.25 8.41 15.62; F42 10.92 7.21 13.65; F78 10.46 4.86 14.18; Hf92 7.23 7.26 12.67; Hf98 9.31 6.57 14.82; H103 8.71 8.02 13.66; H104 7.40 6.77 14.64; H105 8.57 6.04 13.22"}, {"state": "H₂", "formula": "H₂", "bonded_neighbours_Å": {"H1": "H2 0.74"}, "bader_charges_e": {"H1": 0.0, "H2": 0.0}}, {"state": "HF", "formula": "HF", "bonded_neighbours_Å": {"H1": "F2 0.92"}, "bader_charges_e": {"H1": 0.72, "F2": -0.72}}, {"state": "the surface without its Hf atom and 4 F", "formula": "Hf₂₀F₈₀", "other_starts_relaxed_by_dft_lie_higher_by_eV": [0.06, 0.06, 0.12, 0.28], "bonded_neighbours_Å": {"F39": "Hf86 2.06, Hf93 2.19", "F60": "Hf91 1.89", "Hf86": "F40 1.87, F39 2.06, F75 2.07, F38 2.09, F29 2.10, F41 2.11, F4 2.19", "Hf85": "F17 2.03, F23 2.03, F69 2.04, F49 2.05, F10 2.07, F77 2.08, F63 2.14", "Hf91": "F60 1.89, F30 1.95, F72 2.06, F28 2.10, F66 2.12, F59 2.15, F26 2.18", "F54": "Hf88 1.89", "F77": "Hf85 2.08, Hf99 2.17", "Hf88": "F34 1.89, F54 1.89, F79 2.11, F19 2.13, F64 2.19, F72 2.19, F8 2.30"}, "gap_eV": {"r²SCAN+rVV10": 6.17, "HSE06-D3(BJ)": 7.77}, "dipole_e_Å": 0.2, "positions_Å": "F39 10.83 -3.71 14.05; F54 17.35 -6.09 15.37; F60 8.37 -4.95 13.74; F77 12.93 -8.37 13.70; Hf85 11.38 -7.84 12.42; Hf86 11.46 -1.85 14.67; Hf88 15.67 -5.58 14.66; Hf91 7.07 -4.49 12.45"}, {"state": "HfH₃F", "formula": "HfH₃F", "bonded_neighbours_Å": {"Hf1": "H2 1.83, H4 1.83, H3 1.83, F5 1.86"}, "bader_charges_e": {"Hf1": 2.34, "H2": -0.56, "H3": -0.56, "H4": -0.56, "F5": -0.68}, "homo_lumo_gap_eV": {"r²SCAN+rVV10": 4.92, "HSE06-D3(BJ)": 5.87}, "positions_Å": "Hf1 7.86 8.14 8.00; H2 6.52 8.11 9.23; H3 7.60 9.48 6.78; H4 8.03 6.52 7.17; F5 9.46 8.49 8.90"}, {"state": "HfF₄", "formula": "HfF₄", "bonded_neighbours_Å": {"Hf1": "F5 1.89, F2 1.89, F4 1.89, F3 1.89"}, "bader_charges_e": {"Hf1": 2.78, "F5": -0.69}}, {"state": "SiH₄", "formula": "SiH₄", "bonded_neighbours_Å": {"Si1": "H2 1.48, H4 1.48, H3 1.48, H5 1.48"}, "bader_charges_e": {"Si1": 2.77, "H5": -0.69}}, {"state": "SiH₃F", "formula": "SiH₃F", "bonded_neighbours_Å": {"Si1": "H3 1.48, H2 1.48, H4 1.48, F5 1.60"}, "bader_charges_e": {"Si1": 2.96, "H4": -0.7, "F5": -0.87}}]}, "notes_on_the_results": {"doubts": ["In the surface with 3 H on its Hf atom and 3 F fewer, 7 atoms that lay over 6 Å from the site have moved by over 0.9 Å, so its energy includes a wider rearrangement, and may depend on the cell."]}, "run_times": ["r²SCAN+rVV10 relaxation in our DFT code, with the learned potential PET-MAD choosing the steps, 25 runs (100 to 105 atoms): 45 to 273 s each on 16 vCPUs (AMD EPYC, Intel Xeon).", "r²SCAN+rVV10 single point in our DFT code, with a search for lower electronic states, 25 runs (100 to 105 atoms): 89 to 973 s each on 16 vCPUs (AMD EPYC, Intel Xeon, Intel Xeon 6975P-C).", "search for low forms with the learned potential PET-MAD and D3(BJ), 9 runs (100 to 105 atoms): 1,017 to 4,502 s each on 16 vCPUs (AMD EPYC, Intel Xeon).", "search for low forms with the learned potential PET-MAD and D3(BJ) (105 atoms): 1,984 s on 32 vCPUs (AMD EPYC).", "rev-vdW-DF2 single point in our DFT code, with a search for lower electronic states, 5 runs (100 to 105 atoms): 50 to 147 s each on 16 vCPUs (AMD EPYC, AMD EPYC 9755).", "RPBE single point in our DFT code, with a search for lower electronic states, 5 runs (100 to 105 atoms): 32 to 88 s each on 16 vCPUs (AMD EPYC, Intel Xeon).", "HSE06-D3(BJ) single point in our DFT code, with a search for lower electronic states (105 atoms): 20 s on one H200.", "ωB97M-V single point in our DFT code, with a search for lower electronic states (105 atoms): 47 s on one H200.", "HSE06-D3(BJ) single point in our DFT code, with a search for lower electronic states, 2 runs (105 atoms): 19 to 21 s each on one H100.", "ωB97M-V single point in our DFT code, with a search for lower electronic states, 2 runs (105 atoms): 50 to 55 s each on one H100.", "search for a molecule's low forms with the learned potential OrbMol-v2, 6 runs (2 to 5 atoms): 13 to 20 s each on 8 vCPUs (AMD EPYC, Intel Xeon).", "r²SCAN+rVV10 relaxation of a molecule in our DFT code, with the learned potential OrbMol-v2 choosing the steps, 6 runs (2 to 5 atoms): 10 to 37 s each on 16 vCPUs (AMD EPYC).", "r²SCAN+rVV10 single point of a molecule in our DFT code, with a search for lower electronic states, 6 runs (2 to 5 atoms): 32 to 119 s each on 8 vCPUs (AMD EPYC).", "rev-vdW-DF2 single point of a molecule in our DFT code, with a search for lower electronic states, 6 runs (2 to 5 atoms): 16 to 40 s each on 8 vCPUs (AMD EPYC).", "RPBE single point of a molecule in our DFT code, with a search for lower electronic states, 6 runs (2 to 5 atoms): 8 to 20 s each on 8 vCPUs (AMD EPYC).", "HSE06-D3(BJ) single point of a molecule in our DFT code, with a search for lower electronic states, 5 runs (2 to 5 atoms): 19 to 42 s each on 8 vCPUs (AMD EPYC).", "ωB97M-V single point of a molecule in our DFT code, with a search for lower electronic states, 4 runs (2 to 5 atoms): 66 to 215 s each on 8 vCPUs (AMD EPYC).", "HSE06-D3(BJ) single point in our DFT code, with a search for lower electronic states, 2 runs (100 atoms): 699 to 877 s each on 16 vCPUs (Intel Xeon).", "ωB97M-V single point in our DFT code, with a search for lower electronic states, 2 runs (100 atoms): 3,264 to 3,282 s each on 16 vCPUs (Intel Xeon).", "a run of our DFT code that needed more memory (5 atoms): 113 s on 8 vCPUs (AMD EPYC).", "ωB97M-V single point of a molecule in our DFT code, with a search for lower electronic states (5 atoms): 19 s on one H200.", "HSE06-D3(BJ) single point of a molecule in our DFT code, with a search for lower electronic states (5 atoms): 11 s on one H200.", "ωB97M-V single point of a molecule in our DFT code, with a search for lower electronic states (5 atoms): 17 s on one H100."]}